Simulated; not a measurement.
{"film": "ZrAl3", "face": "D0₂₃-ZrAl₃(110)", "precursor": "Zr(CH3)2Cp2", "co_reactants": ["Al(CH3)3", "H2"], "abbreviations": {"CpH": "cyclopentadiene, C5H6", "Cp": "cyclopentadienyl, C5H5"}, "about": "A calculated cycle of thermal atomic layer deposition (ALD), in growth on one face of the film itself, so it says nothing of nucleation on another material. Its values are calculated, and use a measurement only where they say so. The precursor and the process may never have been tried, and volatility wasn't calculated. * marks an adsorbed species, (g) a gas and (s) a solid. Formulas show which atoms are joined, and no multiple bonds.", "caveat": "In rev-vdW-DF2's tests of this slab with Cl, CO and an adatom, a finer k-mesh than the energies' moved an energy of adsorption by up to 0.03 eV (1.9%), a wider cell (where the site was the same) by 0.01 eV (0.7%), and more held layers by 0.05 eV (3.6%), where the percentages are of those energies' mean size. The film is taken to be this form of the crystal, though it may grow in another, or be amorphous.", "series": ["Thermal ALD on D0₂₃-ZrAl₃(110) with Al(CH3)3 and then H2, in which the metal's precursor changes", "Thermal ALD on D0₂₃-ZrAl₃(110) from Zr(CH3)2Cp2, in which the co-reactant changes", "Thermal ALD from Zr(CH3)2Cp2 and Al(CH3)3 and then H2, in which the film or its face changes"], "conditions": "Zr(CH3)2Cp2 at 10 Pa for 2 s, then Al(CH3)3 at 100 Pa for 10 s, then H2 at 100 Pa for 10 s, each followed by 5 s in vacuum. Single Al(CH3)3 units are in equilibrium with larger molecules, which are taken to land as such units with no barrier.", "method": {"slab": "The slab was cut from the crystal at rev-vdW-DF2's lattice (a = 4.007, c = 17.296 Å), and is 8.6 Å thick, with its lowest 57% of atoms held and Al outermost. In rev-vdW-DF2 it had the lowest surface energy of 26 endings of 5 low-index faces that aren't polar, each in its smallest cell, at chemical potentials midway between those of the film's equilibria with its two neighbouring solids.", "dft": "Plane-wave PAW DFT in our DFT code. Each adsorbed fragment and each step was calculated alone on a slab about 11 to 14 Å wide. Learned potentials proposed poses and paths, and rev-vdW-DF2 gave the structures and the adsorbates' harmonic vibrations. r²SCAN+rVV10, optB88-vdW and RPBE are single points on those. optB88-vdW is close kin to rev-vdW-DF2, so their agreement shows little. RPBE has no dispersion, and can leave a molecule unbound on those structures, which acts as a false barrier to its landing, so its kinetics means little for bulky precursors.", "network": "The steps were listed by rule: the loss of each ligand, the scissions of small fragments, chosen transfers of H and of ligands, and the ways to volatile products. A step outside that list may be faster. A metal complex or silane that any of our cycles doses is taken only in the pose in which it lands, even where a step makes it on the face. Some have a form that is lower by 0.2 to about 2 eV, so such a step can be far too slow. A larger ligand breaks down only by the one or two routes that a rough search with the learned potential PET-MAD found easiest, and takes H in one order. That choice matters: for one Ru precursor, adding other cycles' carbon fragments cut the growth 7 to 600 times, and the precursor's own deposition thousands of times. The co-reactant by itself runs on all this cycle's steps, which depend on the precursor's ligands, so its own deposit, and whether growth counts as self-limited, can differ greatly between cycles on one face.", "rates": "Harmonic transition-state theory, on the adsorbates' own modes less a saddle's lowest, with those under 50 cm⁻¹ raised to that, and ideal gases with their full entropy. There's no tunnelling, and equivalent paths count once. Diffusion and a molecule's landing in its adsorbed state are assumed to have no barrier. An atom joins or leaves a solid, with no barrier, as a bare adatom. On a flat face a lone one usually lies well above the solid, so the last ligand may leave more easily at a real step or island. A metal atom can also do so with one of the face's O, as at a kink, and in a further run with one halogen. Either can give etching, which may or may not be real. Where DFT's layers of a compound film's own elements, or of Al or Zn, gather into islands, atoms also pass straight between those and the solids, which can speed etching as well as growth, though a step's values are a lone adatom's. Other atoms first have to leave theirs.", "simulation": "Our own mean-field rate equations, with 15 sites a nm² and nothing fitted to measurements, ran from the clean face for up to 100 cycles. Residues can go on building up for thousands, so even a growth that isn't marked as still changing may later fall, or stop. By-products never return, one with a metal, Si or B but no C or H leaves no faster than its vapour pressure in that functional allows (where it isn't also a reactant, and the calculated solids and 100 Pa of O2 can make it up; RPBE's is often many powers of ten above the others', and can give false etching), and the face keeps its structure. In a cycle, residues stay on top and block the face, and a solid that their chemical potentials favour is only noted. The precursor was also run by itself, on the steps that all its cycles on this face share, and once more with its metal's carbides, nitrides, oxides and phosphides free to grow and one atomic layer of the film within reach. Any carbon of its own can also become graphite, with no barrier, in a third such run, and in no other. In those three its own O, and its N except on a nitride, are crowded as its other fragments are. No other solid has a surface of its own, so the model can miss the growth of an oxide that ends a real window. The cycles ended sooner only where they repeated exactly, or were very slow to integrate. Any others are marked as still changing if their deposit varied by over 5% plus 0.005 atoms a nm² in the last 30, unless they swing. A swing's mean can depend on the time steps. The metal and each calculated compound of the film's two elements can grow, with no barrier to nucleation or to mixing, though a bare metal atom reaches a compound only through its pure solid, and one atomic layer of the earlier film can react in each cycle, or in the whole of a reactant's run by itself. Many windows rest on that depth. Bare foreign adatoms that are under 1e-20 a site name no solid, unless the face also holds islands of them, or bare carbon chains.", "crowding": "A fragment's binding weakens as in DFT's layers of it, or of one with the same two or more atoms other than H, and steeply beyond the densest, which a small cell can make too sharp for a large ligand. Any other, and NH3, is raised by the layer's spreading pressure times its van der Waals footprint, and if it's volatile by at most its binding. Any attraction in DFT's layers is left out, unless single atoms gather into islands. A gas with a calculated vapour pressure counts as volatile above 1e-4 Pa, a sharp switch that can itself start or stop the growth. Only this cycle's own layers lend their curves, so another cycle on this face may crowd the same fragment differently. A molecule that may lie on top of the layer takes almost no room, so one that evaporates slowly can pile up past a layer. A metal complex's saddle is raised as its reactants are, and any other by the mean of its two sides. There are no hydrogen bonds between unlike species, so NH3 and H2O are hindered too much. In 5678 of our rev-vdW-DF2 calculations of a fragment or a saddle in a layer of another, made after this rule was chosen, the mean rise was 0.52 eV, and 0.80 eV by this rule, whose mean error was 0.50 eV (77% of the rises' mean size). 40% of those layers were of O, CO, Cl or F, and 75% on pure metals. A full layer can jam, since a step's products need their whole size in it, which can give a false lack of growth. Growth can be very sensitive to those sizes: making one residue 7% smaller cut one cycle's a hundredfold, and giving fragments that differ only in H their own sizes, in place of one, moved some onsets by over 200 K, in several functionals alike. The model also assumes that H crowds only H, that bare metal atoms crowd only each other, that a co-reactant's own O, N, halogen, Si, B, Al or Zn species crowd only each other (but for O beside a halide or oxide precursor), and that all the rest crowd each other. In DFT's layers those groups do crowd each other. The assumption stands in for a real layer's defects and for reactions on top of it, so the groups' amounts can add up to more than a real face holds. One further run has a single group. Where a layer was calculated in two cells, and its lone fragment binds more strongly in the wider one than in the narrower, that gain is left out, as is any smaller repulsion."}, "checks_against_measurements": ["This model missed our pass mark against published processes (70% of each outcome right, and temperatures within 50 K, better than guessing their median and 75% in order). So did an earlier version, whose cases guided its changes. It ran at its own doses, on flat faces, and is fitted to no case, but wasn't built blind to any. Growth counted, self-limited or not, at any temperature that the paper tried, unless one foreign solid stayed favoured. The figures are rev-vdW-DF2's. Its new cases are too few for a pass. Of 6 processes that grew the metal, it grew it in 3, but all of those are just old cases with one more dose. In 6 that grew an oxide or a nitride, it grew no metal, but nothing else either. For 7 precursors, its temperatures of decomposition were a mean 219 K from the published ones (42% of the absolute temperature; +162 K with its sign), or 120 K (23%; +40 K) if their carbon can become graphite, against 85 K for guessing their median. Many of the published ones are only upper bounds, and one is disputed. On the old cases, which are no test of the changes, it grew the metal in 19 of the 24 that did (RPBE in 4, and rev-vdW-DF2 in 2 if every adsorbate crowds every other), and wrongly in 3 of the 11 that didn't. It was off by 78 K (16%; +58 K) in 18 lowest reported temperatures of growth, against 47 K for guessing, and by 267 K (50%; +255 K) in 8 of decomposition, or 126 K (24%; +37 K) with graphite, against 86 K. Temperatures outside 50 to 650 °C count as those ends, and without graphite 9 of the 15 precursors didn't decompose below 650 °C. Most of the processes that grew the metal burn the ligands of Ru, Rh or Ir, and none confirms the model's growth from a chloride, or of a silicide or an aluminide.", "The model also missed our pass mark on published processes for Co, Cu, Ni, Pt, W and four nitrides, with no silicide or aluminide among them. They were listed beforehand, but the model was then changed after runs on closely related cycles, and a few weren't calculated. In rev-vdW-DF2 it grew the metal in 13 of 15 that did (7 if every adsorbate crowds every other, and 4 in RPBE), though two of those were only a Cu precursor's own decomposition. The count stayed at 13 until more of nitrogen's steps were added, which made it 14, but that came after these results had been seen, so the gain is no test. It grew the metal in just 2 of 12 more that had been set aside as poorer tests. It grew a conducting nitride in 2 of 10 that did, and only from 450 °C. Of 28 that gave an oxide, another nitride or nothing, it wrongly grew the conductor in 11 (4 with that crowding), and nothing in 14. With O₂ or O₃ as the only co-reactant, all 12 processes of Co, Cu, Ni and W really gave oxides, but it gave the metal in 7. It was off by a mean 122 K (23% of the absolute temperature; +89 K with its sign) in 11 lowest reported temperatures of growth, most of all on the nitrides, against 79 K for guessing their median. In 11 temperatures of decomposition, many only bounds and none on Cu or Ni, it was off by 264 K (51%; +264 K), or 135 K (26%; +84 K) with graphite, against 66 K. Those figures count as 650 °C the 2 that didn't grow below that, and the 7 that didn't decompose (1 with graphite).", "Against the tabulated enthalpies of 26 whole reactions of 12 precursors (halides, carbonyls and RuO₄), for each molecule of precursor, the mean absolute error was 1.57 eV (47% of the mean size) in rev-vdW-DF2, 1.59 (47%) in r²SCAN+rVV10, 1.94 (57%) in optB88-vdW and 1.76 (52%) in RPBE. Every one was too far uphill in every method, so the methods' spread doesn't show this error. VASP repeated three of them in all but RPBE, and was a further 0.05 to 0.36 eV uphill (2% to 13% of the error). In rev-vdW-DF2, 93 differences between them of over 0.3 eV (5.1 on average) were 15% off, and 95% had the right sign. So rev-vdW-DF2 missed our pass mark (0.5 eV and 15%). For 3 that burn two precursors' ligands, the mean absolute error was 5.53 eV (8.9% of the mean size) in rev-vdW-DF2, 4.46 (7.1%) in r²SCAN+rVV10, 5.67 (9.1%) in optB88-vdW and 4.88 (7.8%) in RPBE. So rev-vdW-DF2 missed our pass mark (the same).", "Against 15 barriers of small molecules on Ru, Rh, Ir and NiAl, derived from measurements (three are those of functionals that match molecular beams, one of them RPBE), the mean absolute error was 0.41 eV (46% of the mean size) in rev-vdW-DF2, 0.50 (55%) in r²SCAN+rVV10, 0.35 (39%) in optB88-vdW and 0.16 (18%) in RPBE. On average rev-vdW-DF2 put the 7 from the gas 0.56 eV (77%) too low, the 5 splittings on the surface 0.29 eV (31%) too low and the 3 recombinations 0.28 eV (22%) too high. In rev-vdW-DF2, 29 differences between them of over 0.2 eV (0.87 on average) were 58% off, and 86% had the right sign. So rev-vdW-DF2 missed our pass mark (0.2 eV and 25%, with differences under 50% off and 85% right in sign). RPBE met it. Trends between faces are barely tested. No measured case had a halogen, a precursor or a large ligand, or was on Mo or a silicide.", "Against 9 binding energies of H, O and small molecules on Ru, Rh and Ir, derived from measurements, the mean absolute error was 0.33 eV (29% of the mean size) in rev-vdW-DF2, 0.49 (43%) in r²SCAN+rVV10, 0.33 (29%) in optB88-vdW and 0.29 (25%) in RPBE. In rev-vdW-DF2, all of them were too strong. RPBE's error is mostly that of NH₃ and two alkanes, which it binds too weakly or not at all. In rev-vdW-DF2, 7 differences between them of over 0.2 eV (0.61 on average) were 25% off, and 100% had the right sign. So rev-vdW-DF2 missed our pass mark (0.2 eV and 25%, with differences under 50% off and 85% right in sign). Trends between faces are barely tested. No measured case had a halogen, a precursor or a large ligand, or was on Mo or a compound."], "this_network": {"fragments": 64, "steps": {"with a saddle": 92, "with no saddle on their lowest proposed path": 2, "with an estimated top": 3}, "layers": 11}, "how_steps_are_given": "Each functional's list is the reaction energy and the barrier (electronic, in eV), and log10 of the rate constant per second at 200, 300 and 400 °C. All are for the bare face, and count from reactants that lie apart, so crowding changes them. A rate is the constant times each reactant's coverage, and a landing's is for one site at its dose's pressure. The bonds and the prefactor are rev-vdW-DF2's, and the prefactor goes with the electronic barrier at 300 °C. The lists of fastest steps rank only scissions, chosen transfers and desorption, and not additions or most other reverse steps, which may be faster.", "cycle": {"simulation": "rev-vdW-DF2's at 400 °C", "outcome": "no growth of ZrAl3, with solid C favoured; the co-reactant by itself, from the clean face, goes on depositing its own metal", "route": "A closed route for one unit of film, which doesn't run at any useful rate. It's pieced together from the commonest steps in any of that simulation's cycles, with a preference for taking up a co-reactant and for ordinary by-products. On balance this route takes up no H2. It builds more of a large ligand than it takes up, by running that ligand's breakdown backwards. That is unlikely to be real, as the listed steps can make few other large molecules.", "net": {"reaction": "Zr(CH3)2Cp2(g) + 35/4 Al(CH3)3(g) → ZrAl3(s) + 19/4 Al(CH3)2Cp(g) + AlCp(g) + 75/4 H2(g)", "electronic energy, and free energy at 200, 300 and 400 °C with each gas at 1 bar, in eV": {"rev-vdW-DF2": [9.74, 0.81, -0.48, -1.79], "r²SCAN+rVV10": [11.85, 2.93, 1.64, 0.32], "optB88-vdW": [10.46, 1.54, 0.25, -1.06], "RPBE": [11.39, 2.46, 1.18, -0.14]}, "agreement": "The functionals disagree on the sign at 300 °C, where they differ by up to 2.12 eV, or 239% of its mean size."}, "doses": [{"dose": "Zr(CH3)2Cp2", "sum": "Zr(CH3)2Cp2(g) + Al* → AlCp(g) + Zr(Cp)* + 2/5 cyclo[CCCHCHCH]* + 12/5 H2(g)", "steps": [{"step": "Zr(CH3)2Cp2(g) → Zr(CH3)2Cp2*", "rev-vdW-DF2": [-0.76, 0.0, 3.7, 3.7, 3.6], "r²SCAN+rVV10": [-0.85, 0.0, 3.7, 3.7, 3.6], "optB88-vdW": [-0.83, 0.0, 3.7, 3.7, 3.6], "RPBE": [0.2, 0.2, -4.5, -3.9, -3.4]}, {"step": "Zr(CH3)2Cp2* → Zr(CH3)Cp2* + CH3*", "rev-vdW-DF2": [-0.8, 0.63, 7.1, 8.2, 9.0], "r²SCAN+rVV10": [-0.68, 0.6, 7.4, 8.5, 9.2], "optB88-vdW": [-0.77, 0.6, 7.4, 8.5, 9.2], "RPBE": [-0.49, 0.52, 8.3, 9.2, 9.8], "bonds_at_the_saddle": "Zr–C 3.63 Å", "log10_prefactor": 13.7}, {"step": "Zr(CH3)Cp2* → ZrCp2* + CH3*", "rev-vdW-DF2": [-0.02, 0.48, 7.8, 8.7, 9.3], "r²SCAN+rVV10": [-0.01, 0.54, 7.2, 8.2, 8.9], "optB88-vdW": [0.05, 0.45, 8.1, 9.0, 9.5], "RPBE": [0.08, 0.44, 8.3, 9.1, 9.6], "bonds_at_the_saddle": "Zr–C 3.12 Å", "log10_prefactor": 12.9}, {"step": "ZrCp2* → Zr(Cp)* + (Cp)*", "rev-vdW-DF2": [-0.43, 0.32, 9.6, 10.2, 10.7], "r²SCAN+rVV10": [-0.42, 0.37, 9.1, 9.8, 10.3], "optB88-vdW": [-0.47, 0.26, 10.3, 10.8, 11.1], "RPBE": [-0.78, 0.04, 12.6, 12.7, 12.7], "bonds_at_the_saddle": "Zr–C 4.22 Å", "log10_prefactor": 13.0}, {"step": "Al* + (Cp)* → Al(Cp)*", "rev-vdW-DF2": [0.04, 0.65, 5.8, 7.0, 7.8], "r²SCAN+rVV10": [-0.01, 0.72, 5.1, 6.4, 7.3], "optB88-vdW": [0.07, 0.67, 5.6, 6.8, 7.7], "RPBE": [-0.08, 0.67, 5.6, 6.8, 7.7], "bonds_at_the_saddle": "Al–C 2.47 Å", "log10_prefactor": 12.7}, {"step": "Al(Cp)* → AlCp(g)", "rev-vdW-DF2": [1.79, 1.79, -2.1, 1.0, 3.2], "r²SCAN+rVV10": [2.12, 2.12, -5.6, -1.9, 0.7], "optB88-vdW": [1.7, 1.7, -1.2, 1.8, 3.8], "RPBE": [1.19, 1.19, 4.3, 6.3, 7.7], "log10_prefactor": 16.7}, {"step": "CH3* → CH2* + H*", "times": "2", "rev-vdW-DF2": [-0.19, 1.27, -0.1, 2.0, 3.5], "r²SCAN+rVV10": [-0.21, 1.28, -0.2, 1.9, 3.4], "optB88-vdW": [-0.19, 1.35, -0.9, 1.3, 2.9], "RPBE": [-0.04, 1.44, -1.8, 0.6, 2.3], "bonds_at_the_saddle": "C–H 1.62 Å", "log10_prefactor": 13.2}, {"step": "CH2* → CH* + H*", "times": "2", "rev-vdW-DF2": [0.4, 1.18, 2.0, 3.9, 5.3], "r²SCAN+rVV10": [0.32, 1.28, 0.9, 3.1, 4.6], "optB88-vdW": [0.4, 1.22, 1.6, 3.6, 5.0], "RPBE": [0.58, 1.36, 0.1, 2.4, 4.0], "bonds_at_the_saddle": "C–H 1.75 Å", "log10_prefactor": 14.3}, {"step": "2 CH* → C2H2*", "times": "4/5", "rev-vdW-DF2": [-0.13, 0.97, 2.0, 3.8, 5.0], "r²SCAN+rVV10": [-0.02, 1.27, -1.2, 1.1, 2.8], "optB88-vdW": [-0.02, 1.03, 1.3, 3.3, 4.6], "RPBE": [-0.18, 0.96, 2.1, 3.9, 5.1], "bonds_at_the_saddle": "C–C 2.19 Å", "log10_prefactor": 12.3}, {"step": "C2H2* → CHC* + H*", "times": "4/5", "rev-vdW-DF2": [0.8, 1.63, -2.1, 0.7, 2.7], "r²SCAN+rVV10": [0.99, 1.89, -4.8, -1.6, 0.7], "optB88-vdW": [0.78, 1.61, -1.8, 0.9, 2.8], "RPBE": [0.84, 1.67, -2.4, 0.4, 2.4], "bonds_at_the_saddle": "C–H 1.92 Å", "log10_prefactor": 15.1}, {"step": "CHC* → C2* + H*", "times": "2/5", "rev-vdW-DF2": [0.36, 0.9, 5.0, 6.5, 7.5], "r²SCAN+rVV10": [0.37, 0.98, 4.1, 5.8, 6.9], "optB88-vdW": [0.32, 0.86, 5.4, 6.8, 7.8], "RPBE": [0.36, 0.92, 4.8, 6.3, 7.4], "bonds_at_the_saddle": "C–H 1.86 Å", "log10_prefactor": 14.4}, {"step": "CHC* + CH* → CHCHC*", "times": "2/5", "rev-vdW-DF2": [-0.54, 0.82, 3.9, 5.4, 6.5], "r²SCAN+rVV10": [-0.48, 0.86, 3.4, 5.1, 6.2], "optB88-vdW": [-0.48, 0.84, 3.6, 5.2, 6.3], "RPBE": [-0.64, 0.81, 3.9, 5.5, 6.5], "bonds_at_the_saddle": "C–C 2.09 Å", "log10_prefactor": 12.6}, {"step": "CHCHC* + C2* → CCHCHCC*", "times": "2/5", "rev-vdW-DF2": [-0.45, 1.0, 1.9, 3.8, 5.1], "r²SCAN+rVV10": [-0.57, 1.06, 1.3, 3.3, 4.7], "optB88-vdW": [-0.47, 1.03, 1.6, 3.5, 4.9], "RPBE": [-0.48, 1.1, 0.9, 2.9, 4.4], "bonds_at_the_saddle": "C–C 2.10 Å", "log10_prefactor": 12.6}, {"step": "CCHCHCC* + H* → CCHCHCHC*", "times": "2/5", "rev-vdW-DF2": [-0.2, 0.8, 4.2, 5.6, 6.7], "r²SCAN+rVV10": [-0.18, 0.96, 2.5, 4.3, 5.6], "optB88-vdW": [-0.2, 0.85, 3.7, 5.3, 6.4], "RPBE": [-0.32, 0.86, 3.6, 5.2, 6.3], "bonds_at_the_saddle": "C–H 1.52 Å", "log10_prefactor": 12.7}, {"step": "CCHCHCHC* → cyclo[CCCHCHCH]*", "times": "2/5", "rev-vdW-DF2": [-0.64, 0.34, 9.3, 10.0, 10.4], "r²SCAN+rVV10": [-0.59, 0.44, 8.2, 9.1, 9.6], "optB88-vdW": [-0.51, 0.4, 8.7, 9.4, 10.0], "RPBE": [-0.65, 0.3, 9.8, 10.3, 10.7], "bonds_at_the_saddle": "C–C 2.25 Å", "log10_prefactor": 13.0}, {"step": "2 H* → H2*", "times": "12/5", "note": "Its top is the highest of several saddles.", "rev-vdW-DF2": [0.5, 1.0, 2.9, 4.7, 6.0], "r²SCAN+rVV10": [0.6, 1.1, 1.8, 3.8, 5.2], "optB88-vdW": [0.48, 1.07, 2.1, 4.1, 5.5], "RPBE": [0.38, 1.03, 2.6, 4.5, 5.8], "bonds_at_the_saddle": "H–H 1.08 Å", "log10_prefactor": 13.5}, {"step": "H2* → H2(g)", "times": "12/5", "rev-vdW-DF2": [0.06, 0.06, 11.4, 11.4, 11.3], "r²SCAN+rVV10": [0.05, 0.05, 11.5, 11.4, 11.4], "optB88-vdW": [0.07, 0.07, 11.3, 11.3, 11.2], "RPBE": [-0.01, 0.0, 12.1, 11.9, 11.8], "log10_prefactor": 11.9}]}, {"dose": "Al(CH3)3", "sum": "Zr(Cp)* + 35/4 Al(CH3)3(g) + 2/5 cyclo[CCCHCHCH]* → ZrAl3(s) + 19/4 Al(CH3)2Cp(g) + Al* + 327/20 H2(g)", "steps": [{"step": "Zr(Cp)* → Zr(cyclo[CCHCHCHCH])* + H*", "rev-vdW-DF2": [0.56, 1.76, -4.6, -1.7, 0.4], "r²SCAN+rVV10": [0.59, 1.84, -5.6, -2.5, -0.3], "optB88-vdW": [0.58, 1.83, -5.4, -2.3, -0.1], "RPBE": [0.76, 1.98, -7.0, -3.6, -1.2], "bonds_at_the_saddle": "C–H 1.61 Å", "log10_prefactor": 13.8}, {"step": "Zr(cyclo[CCHCHCHCH])* → Zr* + cyclo[CCHCHCHCH]*", "rev-vdW-DF2": [1.69, 2.29, -10.9, -6.7, -3.7], "r²SCAN+rVV10": [1.77, 2.48, -12.9, -8.3, -5.1], "optB88-vdW": [1.63, 2.25, -10.5, -6.3, -3.4], "RPBE": [1.57, 2.3, -10.9, -6.7, -3.8], "bonds_at_the_saddle": "Zr–C 3.70 Å", "log10_prefactor": 13.5}, {"step": "Al(CH3)3(g) → Al(CH3)3*", "times": "35/4", "rev-vdW-DF2": [-1.23, 0.0, 5.0, 4.9, 4.9], "r²SCAN+rVV10": [-1.44, 0.0, 5.0, 4.9, 4.9], "optB88-vdW": [-1.17, 0.0, 5.0, 4.9, 4.9], "RPBE": [-0.35, 0.0, 2.8, 2.4, 2.1]}, {"step": "Al(CH3)3* → Al(CH3)2* + CH3*, with no saddle by assumption", "times": "35/4", "note": "Many starts of Al(CH3)3* fell apart as they relaxed on the learned potential PET-MAD, so the simulation lets it split and rejoin with no saddle, beside any path that has one. DFT didn't test that.", "reaction_energy_eV": {"rev-vdW-DF2": 0.03, "r²SCAN+rVV10": 0.13, "optB88-vdW": 0.02, "RPBE": -0.11}}, {"step": "Al(CH3)2* → Al(CH3)* + CH3*", "times": "35/4", "rev-vdW-DF2": [-0.11, 0.01, 12.6, 12.7, 12.7], "r²SCAN+rVV10": [-0.11, 0.04, 12.3, 12.4, 12.4], "optB88-vdW": [-0.12, 0.0, 12.7, 12.7, 12.7], "RPBE": [-0.23, 0.0, 12.7, 12.7, 12.7], "bonds_at_the_saddle": "Al–C 2.52 Å", "log10_prefactor": 12.7}, {"step": "Al(CH3)* → Al* + CH3*", "times": "4", "rev-vdW-DF2": [0.13, 0.81, 3.8, 5.2, 6.2], "r²SCAN+rVV10": [0.23, 0.9, 2.8, 4.4, 5.5], "optB88-vdW": [0.11, 0.82, 3.6, 5.1, 6.1], "RPBE": [0.17, 0.91, 2.7, 4.3, 5.5], "bonds_at_the_saddle": "Al–C 2.36 Å", "log10_prefactor": 12.3}, {"step": "CH3* → CH2* + H*", "times": "67/4", "values": "as above"}, {"step": "CH2* → CH* + H*", "times": "67/4", "values": "as above"}, {"step": "2 CH* → C2H2*", "times": "67/10", "values": "as above"}, {"step": "C2H2* → CHC* + H*", "times": "67/10", "values": "as above"}, {"step": "CHC* + CH* → CHCHC*", "times": "67/20", "values": "as above"}, {"step": "CHCHC* + CHC* → CCHCHCHC*", "times": "67/20", "rev-vdW-DF2": [-0.3, 0.87, 3.7, 5.3, 6.4], "r²SCAN+rVV10": [-0.37, 0.97, 2.6, 4.4, 5.7], "optB88-vdW": [-0.36, 0.88, 3.5, 5.2, 6.3], "RPBE": [-0.44, 0.95, 2.8, 4.6, 5.8], "bonds_at_the_saddle": "C–C 2.12 Å", "log10_prefactor": 12.9}, {"step": "CCHCHCHC* → cyclo[CCCHCHCH]*", "times": "67/20", "values": "as above"}, {"step": "cyclo[CCCHCHCH]* + H* → cyclo[CCHCHCHCH]*", "times": "15/4", "rev-vdW-DF2": [0.02, 1.0, 2.6, 4.5, 5.8], "r²SCAN+rVV10": [0.03, 0.97, 2.9, 4.7, 6.0], "optB88-vdW": [-0.04, 1.03, 2.3, 4.2, 5.6], "RPBE": [-0.32, 0.94, 3.1, 4.9, 6.2], "bonds_at_the_saddle": "C–H 1.59 Å", "log10_prefactor": 13.2}, {"step": "cyclo[CCHCHCHCH]* + H* → (Cp)*", "times": "19/4", "rev-vdW-DF2": [-0.28, 0.95, 3.2, 4.9, 6.1], "r²SCAN+rVV10": [-0.3, 0.99, 2.8, 4.5, 5.8], "optB88-vdW": [-0.25, 1.07, 1.9, 3.8, 5.2], "RPBE": [-0.3, 1.12, 1.4, 3.4, 4.9], "bonds_at_the_saddle": "C–H 1.67 Å", "log10_prefactor": 13.2}, {"step": "Al(CH3)* + (Cp)* → Al(CH3)(Cp)*", "times": "19/4", "note": "Its lowest proposed path had no saddle. Any further barrier is the height of a pose on that path over the lowest one.", "rev-vdW-DF2": [0.25, 0.25, 9.6, 10.1, 10.5], "r²SCAN+rVV10": [0.31, 0.31, 8.9, 9.5, 10.0], "optB88-vdW": [0.24, 0.24, 9.7, 10.2, 10.6], "RPBE": [0.41, 0.41, 7.9, 8.7, 9.3], "log10_prefactor": 12.3}, {"step": "Al(CH3)(Cp)* + CH3* → Al(CH3)2(Cp)*", "times": "19/4", "rev-vdW-DF2": [0.05, 0.05, 10.5, 10.6, 10.7], "r²SCAN+rVV10": [-0.04, 0.0, 11.4, 11.3, 11.3], "optB88-vdW": [0.08, 0.08, 10.2, 10.4, 10.5], "RPBE": [0.28, 0.28, 8.2, 8.7, 9.0], "bonds_at_the_saddle": "Al–C 2.35 Å", "log10_prefactor": 11.1}, {"step": "Al(CH3)2(Cp)* → Al(CH3)2Cp(g)", "times": "19/4", "rev-vdW-DF2": [1.44, 1.44, 4.2, 6.7, 8.5], "r²SCAN+rVV10": [1.59, 1.59, 2.7, 5.5, 7.4], "optB88-vdW": [1.38, 1.38, 4.9, 7.3, 9.0], "RPBE": [0.12, 0.12, 13.0, 13.1, 13.1], "log10_prefactor": 19.4}, {"step": "2 H* → H2*", "times": "327/20", "values": "as above"}, {"step": "H2* → H2(g)", "times": "327/20", "values": "as above"}, {"step": "Zr* → Zr(s)", "reaction_energy_eV": {"rev-vdW-DF2": -0.55, "r²SCAN+rVV10": -0.43, "optB88-vdW": -0.56, "RPBE": -0.34}}, {"step": "2/3 Zr(s) + Al* → 1/3 Zr2Al3(s)", "times": "3/2", "reaction_energy_eV": {"rev-vdW-DF2": -0.89, "r²SCAN+rVV10": -1.02, "optB88-vdW": -0.87, "RPBE": -0.86}}, {"step": "1/3 Zr2Al3(s) + Al* → 2/3 ZrAl3(s)", "times": "3/2", "reaction_energy_eV": {"rev-vdW-DF2": -0.47, "r²SCAN+rVV10": -0.51, "optB88-vdW": -0.44, "RPBE": -0.42}}]}]}, "competing_reactions": {"fastest_steps_of_each_reactant_and_ligand": {"Zr(CH3)2Cp2*": [{"step": "Zr(CH3)2Cp2* → Zr(CH3)2Cp2(g)", "rev-vdW-DF2": [0.76, 0.76, 11.0, 12.2, 13.0], "r²SCAN+rVV10": [0.85, 0.85, 9.9, 11.3, 12.3], "optB88-vdW": [0.83, 0.83, 10.2, 11.5, 12.4], "RPBE": [-0.2, 0.0, 13.0, 13.1, 13.1], "log10_prefactor": 18.8}, {"step": "Zr(CH3)2Cp2* → Zr(CH3)Cp2* + CH3*", "values": "as above"}, {"step": "Zr(CH3)2Cp2* → Zr(cyclo[CCHCHCHCH])(CH3)2(Cp)* + H*", "rev-vdW-DF2": [-0.36, 0.75, 6.2, 7.3, 8.1], "r²SCAN+rVV10": [-0.34, 0.85, 5.2, 6.5, 7.4], "optB88-vdW": [-0.39, 0.8, 5.7, 6.9, 7.7], "RPBE": [-0.06, 1.13, 2.2, 4.0, 5.3], "bonds_at_the_saddle": "C–H 1.42 Å", "log10_prefactor": 13.9}], "Al(CH3)3*": [{"step": "Al(CH3)3* → Al(CH3)2* + CH3*", "note": "In DFT further bonds parted beyond its top.", "rev-vdW-DF2": [0.03, 0.03, 12.6, 12.6, 12.7], "r²SCAN+rVV10": [0.13, 0.13, 12.4, 12.4, 12.5], "optB88-vdW": [0.02, 0.02, 12.6, 12.6, 12.7], "RPBE": [-0.11, 0.01, 12.7, 12.7, 12.7], "bonds_at_the_saddle": "Al–C 2.56 Å", "log10_prefactor": 12.9}, {"step": "Al(CH3)3* → Al(CH3)3(g)", "rev-vdW-DF2": [1.23, 1.23, 5.9, 8.0, 9.4], "r²SCAN+rVV10": [1.44, 1.44, 3.6, 6.1, 7.8], "optB88-vdW": [1.17, 1.17, 6.4, 8.4, 9.8], "RPBE": [0.35, 0.35, 13.0, 13.1, 13.1], "log10_prefactor": 18.8}], "H2*": [{"step": "H2* → H2(g)", "values": "as above"}, {"step": "H2* → 2 H*", "note": "Its top is the highest of several saddles.", "rev-vdW-DF2": [-0.5, 0.49, 5.4, 6.1, 6.6], "r²SCAN+rVV10": [-0.6, 0.51, 5.2, 6.0, 6.5], "optB88-vdW": [-0.48, 0.59, 4.4, 5.3, 5.9], "RPBE": [-0.38, 0.65, 3.7, 4.7, 5.4], "bonds_at_the_saddle": "H–H 1.08 Å", "log10_prefactor": 10.4}], "CH3*": [{"step": "CH3* → CH2* + H*", "values": "as above"}, {"step": "CH3* → CH3(g)", "rev-vdW-DF2": [2.19, 2.19, -6.6, -2.8, -0.2], "r²SCAN+rVV10": [2.03, 2.03, -5.0, -1.5, 1.0], "optB88-vdW": [2.19, 2.19, -6.7, -2.8, -0.2], "RPBE": [1.84, 1.84, -3.0, 0.2, 2.4], "log10_prefactor": 16.4}], "(Cp)*": [{"step": "(Cp)* → cyclo[CCHCHCHCH]* + H*", "rev-vdW-DF2": [0.28, 1.22, 1.5, 3.5, 4.9], "r²SCAN+rVV10": [0.3, 1.29, 0.8, 2.9, 4.4], "optB88-vdW": [0.25, 1.32, 0.5, 2.7, 4.2], "RPBE": [0.3, 1.41, -0.5, 1.8, 3.4], "bonds_at_the_saddle": "C–H 1.67 Å", "log10_prefactor": 14.2}]}, "the_precursor_alone": {"about": "One dose and purge of the precursor on the clean face at 400 °C, in rev-vdW-DF2's simulation.", "gases_given_off_less_taken_up_per_nm2": {"H2(g)": 3.7, "Zr(CH3)2Cp2(g)": -0.82}, "left_on_each_nm2": {"C*": 0.93, "Zr(cyclo[CCHCHCHCH])*": 0.5, "C2*": 0.43, "cyclo[CCCHCHCH]*": 0.4, "CCHCHCC*": 0.37, "Zr(Cp)*": 0.32}, "one_of_its_routes": "Zr(CH3)2Cp2(g) → Zr(Cp)* + cyclo[CCCHCHCH]* + 4 H2(g) + 2 C*", "steps": [{"step": "Zr(CH3)2Cp2(g) → Zr(CH3)2Cp2*", "values": "as above"}, {"step": "Zr(CH3)2Cp2* → Zr(CH3)Cp2* + CH3*", "values": "as above"}, {"step": "Zr(CH3)Cp2* → ZrCp2* + CH3*", "values": "as above"}, {"step": "ZrCp2* → Zr(Cp)* + (Cp)*", "values": "as above"}, {"step": "(Cp)* → cyclo[CCHCHCHCH]* + H*", "values": "as above"}, {"step": "cyclo[CCHCHCHCH]* → cyclo[CCCHCHCH]* + H*", "rev-vdW-DF2": [-0.02, 0.97, 3.9, 5.4, 6.5], "r²SCAN+rVV10": [-0.03, 0.94, 4.2, 5.6, 6.7], "optB88-vdW": [0.04, 1.06, 2.9, 4.6, 5.8], "RPBE": [0.32, 1.26, 0.8, 2.8, 4.3], "bonds_at_the_saddle": "C–H 1.59 Å", "log10_prefactor": 14.0}, {"step": "CH3* → CH2* + H*", "times": "2", "values": "as above"}, {"step": "CH2* → CH* + H*", "times": "2", "values": "as above"}, {"step": "CH* → C* + H*", "times": "2", "rev-vdW-DF2": [0.66, 1.62, -3.1, -0.2, 1.7], "r²SCAN+rVV10": [0.78, 1.88, -5.8, -2.5, -0.2], "optB88-vdW": [0.62, 1.62, -3.0, -0.2, 1.8], "RPBE": [0.76, 1.75, -4.4, -1.4, 0.8], "bonds_at_the_saddle": "C–H 1.59 Å", "log10_prefactor": 14.0}, {"step": "2 H* → H2*", "times": "4", "values": "as above"}, {"step": "H2* → H2(g)", "times": "4", "values": "as above"}]}, "by_thermodynamics": {"about": "Each reactant's most favourable overall reaction by itself or with the film, whatever its rate, among the calculated solids and this network's gases, by rev-vdW-DF2's free energy at 300 °C.", "Zr(CH3)2Cp2": {"reaction": "44/13 ZrAl3(s) + Zr(CH3)2Cp2(g) → 33/13 Al4C3(s) + 57/13 ZrC(s) + 8 H2(g)", "electronic energy, and free energy at 200, 300 and 400 °C with each gas at 1 bar, in eV": {"rev-vdW-DF2": [-3.85, -8.98, -9.66, -10.37], "r²SCAN+rVV10": [-4.11, -9.24, -9.92, -10.63], "optB88-vdW": [-5.34, -10.47, -11.15, -11.86], "RPBE": [0.51, -4.62, -5.3, -6.01]}, "agreement": "The functionals agree on the sign at 300 °C, where they differ by up to 5.85 eV, or 65% of its mean size."}, "Al(CH3)3": {"reaction": "9/13 ZrAl3(s) + Al(CH3)3(g) → 10/13 Al4C3(s) + 9/13 ZrC(s) + 9/2 H2(g)", "electronic energy, and free energy at 200, 300 and 400 °C with each gas at 1 bar, in eV": {"rev-vdW-DF2": [0.05, -2.14, -2.42, -2.72], "r²SCAN+rVV10": [0.12, -2.06, -2.35, -2.65], "optB88-vdW": [-0.24, -2.43, -2.71, -3.01], "RPBE": [1.48, -0.71, -0.99, -1.29]}, "agreement": "The functionals agree on the sign at 300 °C, where they differ by up to 1.72 eV, or 81% of its mean size."}, "H2": "none"}, "decomposition_in_the_gas": {"method": "Single points in Gaussian bases in our DFT code, on PBE0-D3(BJ) structures, for the single steps that a search with the learned potential OrbMol-v2 found likeliest. Saddles have transition-state theory's rates, and bonds that break without one a ceiling, from rejoining at every collision. The rates are for 10 Pa of the vapour in 100 Pa of N2, and are forward ones alone, so less is lost where the products rejoin. Surfaces, chains and routes of several steps aren't counted, and can be far faster. Against 5 measured rates of silanes' and aluminium alkyls' eliminations at high pressure, the rates were off by a mean factor of 18.1 in ωB97M-V, 19.8 in PBE0-D3(BJ) and 86.0 in r²SCAN-D4. As free-energy barriers, in ωB97M-V, 8 differences between them of over 0.2 eV (0.68 on average) were 29% off, and 100% had the right sign. So ωB97M-V missed our pass mark (tenfold, with differences under 50% off and 85% right in sign). No transition metal's rate was checked, nor the slowing at low pressure. These rates aren't in the simulation.", "Zr(CH3)2Cp2": {"fastest_at_400_°C": "Zr(CH3)2Cp2 → Zr(CH2)Cp2 + CH4", "doubts": ["Some of these results are doubtful; see the notes after them."], "log10 of the calculated channels' forward rate per second at 200, 300 and 400 °C": {"ωB97M-V": [-6.9, -3.5, -1.0], "PBE0-D3(BJ)": [-4.8, -1.8, 0.4], "r²SCAN-D4": [-4.4, -1.5, 0.7], "ωB97M(2)": [-5.5, -2.4, -0.2]}, "notes_on_the_results": {"doubts": ["The total lacks Zr(CH3)2Cp2 → ZrCp2 + C2H6, which has no rate but may be faster."]}}, "Al(CH3)3": {"fastest_at_400_°C": "Al(CH3)3 → Al(CH3)2 + CH3", "log10 of a ceiling on the calculated channels' forward rate per second at 200, 300 and 400 °C": {"ωB97M-V": [-21.6, -14.8, -9.9], "PBE0-D3(BJ)": [-18.9, -12.6, -8.1], "r²SCAN-D4": [-17.6, -11.4, -7.1], "ωB97M(2)": [-21.1, -14.3, -9.6], "CCSD(T)": [-20.3, -13.7, -9.0]}}, "H2": {"fastest_at_400_°C": "H2 → 2 H", "log10 of a ceiling on the calculated channels' forward rate per second at 200, 300 and 400 °C": {"ωB97M-V": [-39.8, -31.6, -25.8], "PBE0-D3(BJ)": [-38.0, -30.1, -24.5], "r²SCAN-D4": [-39.4, -31.3, -25.6], "ωB97M(2)": [-39.8, -31.6, -25.8], "CCSD(T)": [-40.2, -31.9, -26.1]}}}}, "simulated_growth": {"about": "Simulated every 25 °C. Growth is the metal's atoms a nm² in the last cycle, and counts from 0.15. It's unlimited, as in chemical vapour deposition, if it's over 30 or if a dose of the precursor by itself still deposits over a quarter as much after 200 to 1,900 s of it, on the shared steps, which lack any traps or routes that this cycle's add. That deposit may then still be changing, by tenfold or more. What one reactant deposits otherwise is named at about that share, and etching is a net loss of the metal. Such rates assume an endless supply of gas. Self-limited growth needn't be saturated, since the cycle may clear the residues that stop a reactant by itself. A window is where growth is self-limited, the metal's share of the deposit is within 9 at.% of the film's, the precursor doesn't go on depositing with its residues, and no foreign solid is named. One is named only if it's favoured at the end of every dose (in unlimited growth, of the precursor's), among the elements and the incomplete set of compounds, nearly all binary, that were calculated. The face also has to hold over one atom a nm² of each of its foreign elements, even if only in whole ligands, so a solid may be favoured within a window too. Of several, the one that gains most for each of its atoms is named, though another may be more stable. All four functionals put every checked deposition from a halide, a carbonyl or RuO4 too far uphill, by about half of its enthalpy's mean size, so a lack of growth, or etching, may be false even where they agree.", "doubt": "The precursor's carbon has no sink in the model's main runs, so any that stays shuts the face, and limits the growth by assumption. A lack of deposition by the precursor alone, or a window's upper end, is therefore no sign that it's stable. In the other limit, if its carbon can also become graphite with no barrier, which may be too easy, the precursor alone first goes on depositing at 500 °C in rev-vdW-DF2. Only bare C atoms and chains become graphite, so any other fragments can jam the face, and delay that by over 100 K.", "rev-vdW-DF2": {"outcomes": {"50 to 100 °C": "no growth of ZrAl3, with solid ZrC favoured", "125 to 200 °C": "no growth of ZrAl3, with solid C favoured", "225 to 325 °C": "no growth of ZrAl3, with solid ZrC favoured", "350 to 375 °C": "no growth of ZrAl3, with solid ZrC favoured; the co-reactant by itself, from the clean face, goes on depositing its own metal", "400 °C": "no growth of ZrAl3, with solid C favoured; the co-reactant by itself, from the clean face, goes on depositing its own metal", "425 to 450 °C": "the cycles deposit an excess of the co-reactant's metal, with solid C favoured; the co-reactant by itself, from the clean face, goes on depositing its own metal", "475 to 525 °C": "the cycles deposit an excess of the co-reactant's metal, off the film's composition, with solid C favoured; the co-reactant by itself, from the clean face, goes on depositing its own metal", "550 to 650 °C": "the cycles deposit an excess of the co-reactant's metal, off the film's composition; the co-reactant by itself, from the clean face, goes on depositing its own metal"}, "°C": [100, 150, 200, 250, 300, 350, 400], "Zr in a cycle": [0, 0, 0, 0, 0, 0, 0.008], "Al in a cycle": [0, 0, 0, 0, 0, 0, 0.024], "Zr from the precursor alone, with no sink for its carbon": [0, 0, 0, 0, 0, 0, 0], "Zr from the precursor alone, if its residues can form solids, and its carbon graphite, with no barrier": [0, 0, 0, 0, 0, 0, 0], "atoms from Al(CH3)3 alone, in one dose after a long exposure of the clean face": [0, 0, 0, 0, 0, 0.37, 3.7], "still_changing_in_the_last_cycle": "225 °C", "where_the_film_loses_almost_only_Al,_which_can't_last": "50 °C", "C left in broken ligands by its first dose": [1.0, 3.5, 5.2, 5.2, 5.5, 6.9, 8.2], "at_400_°C_where_the_cycles_give_no_growth": {"left_on_each_nm2": {"Al*": 6.8, "Zr(cyclo[CCHCHCHCH])*": 1.4, "Zr(Cp)*": 0.72, "C*": 0.097}, "most_limiting_step": "Zr(cyclo[CCHCHCHCH])* → Zr* + cyclo[CCHCHCHCH]*, in the dose and purge of Al(CH3)3. Its barrier on the bare face is 2.29 eV. Made ten times faster both ways, it raises the growth a few cycles later from 0.008 to 0.066, the most of 36 tried that pile up no residue. Over the last 20 of 200 more cycles the mean growth is 0.064 with that haste, and 0.008 without. It makes a bare adatom, which real growth may not need."}}, "r²SCAN+rVV10": {"outcomes": {"50 °C": "no growth of ZrAl3, with solid ZrH2 favoured", "75 to 175 °C": "no growth of ZrAl3, with solid ZrC favoured", "200 to 250 °C": "no growth of ZrAl3, with solid C favoured", "275 to 325 °C": "no growth of ZrAl3, with solid C favoured; the co-reactant by itself, from the clean face, goes on depositing its own metal", "350 to 500 °C": "the cycles deposit an excess of the co-reactant's metal, with solid C favoured; the co-reactant by itself, from the clean face, goes on depositing its own metal", "525 to 600 °C": "the cycles deposit an excess of the co-reactant's metal, off the film's composition, with solid C favoured; the co-reactant by itself, from the clean face, goes on depositing its own metal", "625 to 650 °C": "the cycles deposit an excess of the co-reactant's metal, off the film's composition; the co-reactant by itself, from the clean face, goes on depositing its own metal"}, "°C": [100, 150, 200, 250, 300, 350, 400], "Zr in a cycle": [0, 0, 0, 0, 0, 0, 0], "Al in a cycle": [0, -0.0054, 0, 0, 0, 4.3, 64], "Zr from the precursor alone, with no sink for its carbon": [0, 0, 0, 0, 0, 0, 0], "Zr from the precursor alone, if its residues can form solids, and its carbon graphite, with no barrier": [0, 0, 0, 0, 0, 0, 0], "atoms from Al(CH3)3 alone, in one dose after a long exposure of the clean face": [0, 0, 0, 0.02, 0.77, 8.7, 67], "where_the_film_loses_almost_only_Al,_which_can't_last": "125 to 150 °C", "C left in broken ligands by its first dose": [0.16, 4.3, 5.9, 6.2, 6.3, 6.7, 7.4], "at_325_°C_where_the_cycles_give_no_growth": {"left_on_each_nm2": {"Al*": 5.8, "cyclo[CCCHCHCH]*": 1.5, "C2H2*": 0.81, "CHCHC*": 0.3}}}, "optB88-vdW": {"outcomes": {"50 to 325 °C": "no growth of ZrAl3, with solid ZrC favoured", "350 °C": "no growth of ZrAl3, with solid ZrC favoured; the co-reactant by itself, from the clean face, goes on depositing its own metal", "375 to 400 °C": "no growth of ZrAl3, with solid C favoured; the co-reactant by itself, from the clean face, goes on depositing its own metal", "425 °C": "the cycles deposit an excess of the co-reactant's metal, with solid C favoured; the co-reactant by itself, from the clean face, goes on depositing its own metal", "450 °C": "growth, off the film's composition, with solid C favoured; the co-reactant by itself, from the clean face, goes on depositing its own metal", "475 to 550 °C": "the cycles deposit an excess of the co-reactant's metal, off the film's composition, with solid C favoured; the co-reactant by itself, from the clean face, goes on depositing its own metal", "575 to 650 °C": "the cycles deposit an excess of the co-reactant's metal, off the film's composition; the co-reactant by itself, from the clean face, goes on depositing its own metal"}, "°C": [100, 150, 200, 250, 300, 350, 400], "Zr in a cycle": [0, 0, 0, -0.022, -0.019, 0, 0.016], "Al in a cycle": [-0.022, -0.031, -0.047, -0.065, -0.058, 0, 0.069], "Zr from the precursor alone, with no sink for its carbon": [0, 0, 0, 0, 0, 0, 0], "Zr from the precursor alone, if its residues can form solids, and its carbon graphite, with no barrier": [0, 0, 0, 0, 0, 0, 0], "atoms from Al(CH3)3 alone, in one dose after a long exposure of the clean face": [0, -0.018, -0.0053, 0.018, 0, 0.28, 2.9], "still_changing_in_the_last_cycle": "100 and 175 to 225 °C", "where_the_film_loses_almost_only_Al,_which_can't_last": "50 to 75 and 125 to 150 °C", "C left in broken ligands by its first dose": [0.1, 2.2, 5.0, 6.0, 6.3, 6.7, 8.0], "at_400_°C_where_the_cycles_give_no_growth": {"left_on_each_nm2": {"Al*": 12, "Zr(Cp)*": 1.2, "Zr(cyclo[CCHCHCHCH])*": 0.92, "C*": 0.85}, "most_limiting_step": "Zr(cyclo[CCHCHCHCH])* → Zr* + cyclo[CCHCHCHCH]*, in the dose and purge of Al(CH3)3. Its barrier on the bare face is 2.25 eV. Made ten times faster both ways, it raises the growth a few cycles later from 0.016 to 0.12, the most of 34 tried that pile up no residue. Over the last 20 of 200 more cycles the mean growth is 0.12 with that haste, and 0.016 without. It makes a bare adatom, which real growth may not need."}}, "RPBE": {"outcomes": {"50 to 150 °C": "no growth of ZrAl3", "175 to 275 °C": "no growth of ZrAl3, with solid ZrC favoured", "300 °C": "no growth of ZrAl3, with solid ZrC favoured; the co-reactant by itself, from the clean face, goes on depositing its own metal", "325 to 350 °C": "no growth of ZrAl3; the co-reactant by itself, from the clean face, goes on depositing its own metal", "375 to 650 °C": "the cycles deposit an excess of the co-reactant's metal; the co-reactant by itself, from the clean face, goes on depositing its own metal"}, "°C": [100, 150, 200, 250, 300, 350, 400], "Zr in a cycle": [0, 0, 0, 0, 0, 0, 0], "Al in a cycle": [0, -0.023, -0.025, 0, 0, 0, 14], "Zr from the precursor alone, with no sink for its carbon": [0, 0, 0, 0, 0, 0, 0], "Zr from the precursor alone, if its residues can form solids, and its carbon graphite, with no barrier": [0, 0, 0, 0, 0, 0, 0], "atoms from Al(CH3)3 alone, in one dose after a long exposure of the clean face": [0, 0, -0.019, 0, 0.28, 3.3, 3.2], "still_changing_in_the_last_cycle": "175 and 225 °C", "where_the_film_loses_almost_only_Al,_which_can't_last": "125 to 150 and 200 °C", "C left in broken ligands by its first dose": [0, 0, 0, 0, 0, 0, 0], "at_350_°C_where_the_cycles_give_no_growth": {"left_on_each_nm2": {"Al*": 2.1}}}, "rev-vdW-DF2, if every adsorbate crowds every other": {"50 to 325 °C": "no growth of ZrAl3, with solid ZrC favoured", "350 °C": "no growth of ZrAl3, with solid C favoured", "375 °C": "no growth of ZrAl3, with solid C favoured; the co-reactant by itself, from the clean face, goes on depositing its own metal", "400 to 475 °C": "the cycles deposit an excess of the co-reactant's metal, with solid C favoured; the co-reactant by itself, from the clean face, goes on depositing its own metal", "500 to 525 °C": "the cycles deposit an excess of the co-reactant's metal; the co-reactant by itself, from the clean face, goes on depositing its own metal", "550 °C": "growth; the co-reactant by itself, from the clean face, goes on depositing its own metal", "575 to 625 °C": "self-limited growth", "650 °C": "the cycles deposit an excess of the co-reactant's metal; the co-reactant by itself, from the clean face, goes on depositing its own metal"}}, "one_simulated_cycle": {"about": "Cycle 100 of rev-vdW-DF2's simulation at 400 °C, on each nm². Only the largest amounts are given.", "doses": [{"dose": "Zr(CH3)2Cp2", "gases_given_off_less_taken_up": {"H2(g)": 0.15, "Zr(CH3)2Cp2(g)": -0.01}, "left_after_its_purge": {"Al*": 6.8, "Zr(cyclo[CCHCHCHCH])*": 1.6, "Zr(Cp)*": 0.54, "C*": 0.15}, "change_in_solids": {}}, {"dose": "Al(CH3)3", "gases_given_off_less_taken_up": {"Al(CH3)3(g)": -28, "AlH(CH3)2(g)": 27, "CH3(g)": 18, "C2H2(g)": 2.4, "H2(g)": 2.4, "CH4(g)": 0.031, "Al(CH3)2Cp(g)": 0.015}, "left_after_its_purge": {"Al*": 8.1, "Zr(cyclo[CCHCHCHCH])*": 1.9, "CCHCHCC*": 1.4, "cyclo[CCCHCHCH]*": 0.18, "C*": 0.17, "C2*": 0.16}, "change_in_solids": {"Al(s)": 0.13}}, {"dose": "H2", "gases_given_off_less_taken_up": {"H2(g)": -2.8, "AlCp(g)": 1.4, "C2H2(g)": 0.7, "C2H4(g)": 0.0091}, "left_after_its_purge": {"Al*": 6.8, "Zr(cyclo[CCHCHCHCH])*": 1.4, "Zr(Cp)*": 0.72, "C*": 0.097}, "change_in_solids": {"Al(s)": -0.13}}]}, "simulated_window_up_to_400_°C": {"rev-vdW-DF2": "none", "r²SCAN+rVV10": "none", "optB88-vdW": "none", "RPBE": "none", "agreement": "No functional has one.", "rev-vdW-DF2, if every adsorbate crowds every other": "none"}}